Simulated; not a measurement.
{"formula": "Ca7TeBr12", "space_group": "R-3", "property": "relaxed structure and formation energy", "method": {"name": "r²SCAN+rVV10", "program": "dft"}, "notes": ["A learned potential took the relaxation's first steps, and DFT finished it. No distortion of lower symmetry was looked for, except any that an order of spins or orbitals brings, so the crystal may be unstable against one.", "The values with spin–orbit coupling rest on a further run, with no atom moved. All the others leave it out.", "The hull is built from a list of measured and predicted phases of these elements, in the same method. Most of those were relaxed by a learned potential and then loosely by DFT, which in a few left the potential's cell as it was.", "A label such as Ca1 counts that element's sites, in the structure's order.", "The formation energy is relative to fcc Ca, trigonal Te and solid Br₂.", "Our list of phases has no other structure of this formula, so none was compared.", "The gap of a halide in r²SCAN+rVV10 is typically 25 to 35% too narrow, by our tests.", "With spin–orbit coupling a gap in r²SCAN+rVV10 is usually too narrow, so it needn't be nearer the real one than the gap without."], "structure": {"cell": {"a": 15.106, "c": 10.263}, "sites": [["Ca", "3a", 0, 0, 0], ["Ca", "18f", 0.0446, 0.185, 0.3235], ["Te", "3b", 0, 0, 0.5], ["Br", "18f", 0.0318, 0.5855, 0.1606], ["Br", "18f", 0.0433, 0.1708, 0.8331]], "relaxed_in": "r²SCAN+rVV10", "before_relaxation": {"source": "a calculated one from the Alexandria database", "space_group": "R-3", "cell": {"a": 15.428, "c": 10.467}, "sites": [["Ca", "3a", 0, 0, 0], ["Ca", "18f", 0.0436, 0.1844, 0.3256], ["Te", "3b", 0, 0, 0.5], ["Br", "18f", 0.0326, 0.5836, 0.1571], ["Br", "18f", 0.0418, 0.1661, 0.83]]}}, "values": {"formation_energy_eV_per_atom": -2.234, "energy_above_hull_meV_per_atom": 28, "cohesive_energy_eV_per_atom": 4.02, "band_gap_eV": 4.26, "gap_is_direct": false, "least_direct_gap_eV": 4.32, "density_g_per_cm3": 3.36, "volume_Å3_per_atom": 33.8, "magnetic_order": "none", "formation_energy_with_spin_orbit_eV_per_atom": -2.229, "band_gap_with_spin_orbit_eV": 4.08, "least_direct_gap_with_spin_orbit_eV": 4.17, "dimensions_of_bonding": 3, "is_polar": false, "nearest_neighbours_Å": {"Ca–Br": 2.84, "Ca–Te": 3.11}, "neighbours": {"Ca1": "6 Br at 2.89 Å [CaBr₆ octahedron]", "Ca2": "5 Br at 2.84 to 2.94 Å and 1 Te at 3.11 Å [CaBr₅Te octahedron, angles 85 to 100°]", "Te": "6 Ca at 3.11 Å", "Br1": "3 Ca (1 at 2.84, 1 at 2.90 and 1 at 2.92 Å)", "Br2": "3 Ca (2 at 2.89 and 1 at 2.94 Å)"}, "lowest_mixture_of_other_formulas": [{"formula": "CaBr2", "space_group": "R-3m", "share_of_atoms": 0.9, "formation_energy_eV_per_atom": -2.298, "structure_is_from": "Alexandria"}, {"formula": "CaTe", "space_group": "Fm-3m", "share_of_atoms": 0.1, "formation_energy_eV_per_atom": -1.927, "structure_is_from": "the Materials Project"}], "energy_above_that_mixture_meV_per_atom": 28}, "notes_on_the_results": {"notes": ["Through its 6 Br, Ca1 shares edges with 6 Ca. Through its 1 Te and 5 Br, Ca2 shares edges with 6 Ca, and corners with 3 Ca (Ca–Br/Te–Ca 169 to 180°).", "The CaBr₂ in the mixture lies 7 meV per atom below a measured form, which is in space group Pnnm (COD 4031227).", "The relaxed crystal is itself among the listed phases, one from Alexandria.", "No moments survive from a start with parallel spins.", "The band gap is indirect, from Γ to the zone-boundary point k = (0.5, 0.5, 0). The least direct gap lies at the zone-boundary point k = (0.5, 0.5, 0). Here k is in the reciprocal axes of the conventional cell."], "on_the_method": {"known_error": "On compounds with a large volume per atom in our tests, it missed measured formation enthalpies by 0.06 eV per atom and volumes by 1.7% on average. Its competing phases and elements may have used any of our builds. Put on one zero, their energies agreed within 0.13 meV per atom in nine of ten, but about one magnetic run in fifty ended in another state."}}, "run_times": {"relaxation_and_ground_state": ["The learned potential PET-MAD, first guess at the structure, which DFT may not use (20 atoms): 15 s on 4 vCPUs (AMD EPYC).", "r²SCAN+rVV10 single point, 2 runs (20 atoms): 7 s (3×3×3 k-mesh, spin-polarised) and 7 s (4×4×4 k-mesh) on 16 vCPUs (AMD EPYC).", "r²SCAN+rVV10 single point (20 atoms, 3×3×3 k-mesh): 23 s on 4 vCPUs (Intel Xeon).", "r²SCAN+rVV10 relaxation (20 atoms, 3×3×3 k-mesh, 5 steps): 8 s on 16 vCPUs (AMD EPYC).", "r²SCAN+rVV10 single point with band energies, 2 runs (20 atoms, 3×3×3 k-mesh): 9 s (bands at 32 k-points) and 11 s (bands at 39 k-points) on 16 vCPUs (AMD EPYC).", "r²SCAN+rVV10+SOC single point with band energies, 2 runs (20 atoms, 3×3×3 k-mesh): 17 s (bands at 9 k-points) and 37 s (with a search for the band edges over many further k-points) on 16 vCPUs.", "Together these used 28 vCPU-minutes."]}}